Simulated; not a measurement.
{"formula": "CrPaO5", "space_group": "C2", "property": "altermagnetism and spin splitting", "method": {"name": "r²SCAN", "program": "dft", "known_error": "Its classing of a given order agreed with a second analysis for all 137 antiferromagnets in our tests, so it is as sure as the calculated order and structure."}, "notes": ["These values belong to the calculated collinear order, which may well not be the real one, and another order would have others.", "The values leave out spin–orbit coupling.", "The remaining notes are on the crystal's structure and ground state.", "Few compounds of Pa have been made, so a missing competing phase is likelier than usual.", "r²SCAN can choose the wrong magnetic order, or give one to a crystal that really has none."], "caution": "The crystal's structure or ground state is in some doubt; see the notes after the results.", "structure": {"cell": {"a": 8.561, "b": 6.339, "c": 7.282, "beta": 115.15}, "sites": [["Cr", "4c", 0.0002, 0, 0.2517], ["Pa", "2a", 0, 0.5598, 0], ["Pa", "2b", 0, 0.4534, 0.5], ["O", "2a", 0, 0.9163, 0], ["O", "2b", 0, 0.0908, 0.5], ["O", "4c", 0.0105, 0.7195, 0.7097], ["O", "4c", 0.0181, 0.3258, 0.221], ["O", "4c", 0.2187, 0.0527, 0.8719], ["O", "4c", 0.2258, 0.0093, 0.3599]], "relaxed_in": "r²SCAN", "starting_structure": "a calculated one from the Alexandria database"}, "values": {"is_altermagnet": false, "largest_spin_moment_within_a_sphere_μB": 0.89, "best_other_order_less_best_altermagnet_meV_per_magnetic_atom": -16}, "ground_state": {"method": "r²SCAN", "program": "dft", "energy_above_hull_meV_per_atom": 146, "magnetic_order": "antiferromagnetic", "kind_of_order_is_decided_in_this_method": false}, "notes_on_the_results": {"notes": ["In the calculated order, spins are parallel out to 3.62 Å, and opposed in all of the Cr–Cr pairs at 3.66 Å. The real crystal's pattern can be another.", "It isn't an altermagnet, since a translation takes one spin's atoms to the other's, which makes the two spins' bands the same at every k-point. Of the orders that were searched, the best altermagnet lies 16 meV per Cr higher.", "The remaining notes are on the crystal's structure and ground state.", "The crystal's relaxation began in space group C2/c with 14 atoms in the primitive cell, and didn't keep that symmetry.", "Without a U, the gap in r²SCAN of a compound with moments on an open d shell can be several times too narrow."]}}